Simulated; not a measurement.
{"formula": "Zr2Ru3Sb2", "space_group": "R3m", "property": "dielectric response", "method": {"name": "r²SCAN perturbation theory, at 0 K", "program": "dft", "known_error": "In our tests against measurements, in r²SCAN, electronic permittivities over 5, in transition metals' compounds, were typically 16% too high (12 crystals), and static ones over 40 were from 6 to 130% too high, the largest worst (8, mostly measured at room temperature)."}, "notes": ["In our tests on crystals that have gaps under 1.5 eV and no Pb or Bi, the electronic permittivity was up to 40% off.", "The indices and the reflectance, at normal incidence, hold well below the gap and above the vibrations, and the polarisability is by Clausius and Mossotti's relation. A single permittivity is a mean over directions, and the single index and the reflectance follow from the mean electronic permittivity. The principal indices are listed lowest first, and the birefringence is their spread.", "Tensors have x along a and y in the plane of a and b, and a Born tensor is that of the atom at its site's listed position, with a row for each direction of the field. An element's sites are numbered in the structure's order.", "The listed frequencies are harmonic, at Γ and transverse, with each degenerate set given once. Stability away from Γ wasn't calculated.", "The static permittivity is for a cell that keeps its shape, so it leaves out any part from a piezoelectric strain.", "The values leave out spin–orbit coupling."], "caution": "Some of these results are doubtful; see the notes after them.", "structure": {"cell": {"a": 4.504, "c": 21.958}, "sites": [["Zr", "3a", 0, 0, 0], ["Zr", "3a", 0, 0, 0.4922], ["Ru", "3a", 0, 0, 0.1245], ["Ru", "3a", 0, 0, 0.6185], ["Ru", "3a", 0, 0, 0.8729], ["Sb", "3a", 0, 0, 0.2511], ["Sb", "3a", 0, 0, 0.7433]], "relaxed_in": "r²SCAN", "starting_structure": "a calculated one from the Open Quantum Materials Database"}, "values": {"static_permittivity": 44.4, "electronic_permittivity": 23.7, "ionic_permittivity": 20.7, "refractive_index": 4.86, "principal_refractive_indices": [4.812, 4.889, 4.889], "birefringence": 0.077, "reflectance_below_the_gap": 0.434, "electronic_polarisability_Å3_per_formula_unit": 27.1, "static_permittivity_tensor": [[45.6, 0, 0], [0, 45.6, 0], [0, 0, 42.0]], "electronic_permittivity_tensor": [[23.9, 0, 0], [0, 23.9, 0], [0, 0, 23.2]], "born_charges_e": [{"site": "Zr1", "mean": 4.38, "tensor": [[3.66, 0, 0], [0, 3.66, 0], [0, 0, 5.81]]}, {"site": "Zr2", "mean": 5.07, "tensor": [[5.85, 0, 0], [0, 5.85, 0], [0, 0, 3.51]]}, {"site": "Ru1", "mean": -6.72, "tensor": [[-6.85, 0, 0], [0, -6.85, 0], [0, 0, -6.45]]}, {"site": "Ru2", "mean": -7.38, "tensor": [[-7.28, 0, 0], [0, -7.28, 0], [0, 0, -7.56]]}, {"site": "Ru3", "mean": -4.08, "tensor": [[-4.4, 0, 0], [0, -4.4, 0], [0, 0, -3.46]]}, {"site": "Sb1", "mean": 5.01, "tensor": [[5.75, 0, 0], [0, 5.75, 0], [0, 0, 3.53]]}, {"site": "Sb2", "mean": 3.73, "tensor": [[3.28, 0, 0], [0, 3.28, 0], [0, 0, 4.63]]}], "infrared_active_frequencies_cm-1": [122, 143, 163, 176, 182, 188, 200, 202, 206, 215, 215, 222], "permittivity_that_each_adds": [0.14, 3.4, 0.21, 2.66, 0.57, 0.06, 0.5, 7.2, 1.89, 2.64, 0.71, 0.74], "other_optical_frequencies_cm-1": [], "highest_polar_longitudinal_frequency_cm-1": 271}, "ground_state": {"method": "r²SCAN", "program": "dft", "energy_above_hull_meV_per_atom": 0, "magnetic_order": "none"}, "notes_on_the_results": {"notes": ["The k-mesh may be coarse for the vibrations. It wasn't refined further, since a small error in their forces would change the static permittivity by under 4%.", "The least direct gap is only 0.98 eV in r²SCAN, whose gaps are usually too narrow, so the electronic permittivity and the figures that grow with it may be too large. In our tests r²SCAN's ε∞ was 7% above measurement in GaAs, but 29% in Cu₂O, whose band edge has d states.", "Of the 20.7 that the ions add to the mean permittivity, 7.20 comes from the vibration at 202 cm⁻¹ (kinetic energy 51% Ru and 42% Sb), 3.40 from that at 143 cm⁻¹ (37% Sb, 32% Zr and 31% Ru) and 2.66 from that at 176 cm⁻¹ (54% Sb and 46% Ru). The lowest vibration that adds 0.1 or more is at 122 cm⁻¹ (46% Sb, 42% Ru and 12% Zr), and adds 0.14. The polar vibrations' mean frequency, weighted by what each adds and taken over inverse squares, is 185 cm⁻¹.", "The lowest optical vibration's kinetic energy is 46% Sb, 42% Ru and 12% Zr, and the highest one's 55% Ru and 44% Zr.", "The remaining notes are on the crystal's structure and ground state.", "Without spin–orbit coupling, a narrow gap in r²SCAN of a compound of Sb, Te, Hg or Tl can be too wide as well as too narrow."]}, "run_times": {"this_property": ["r²SCAN DFPT Γ-point phonons, permittivity and Born charges with their ground state (7 atoms, 196 k-points, further k-points of its own for the field's response): 42 s on 16 vCPUs (AMD EPYC)."]}}